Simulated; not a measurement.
{"material": "amorphous Sc₀.₆Mg₀.₄O₁.₃ on 4H-SiC", "family": "amorphous insulators on GaN and silicon carbide", "design": {"channel": "4H-SiC", "host": "Sc", "guest": "Mg", "share": 0.4, "nitrogen": 0}, "what": "one periodic stack of partly crystallised Sc₀.₆Mg₀.₄O₁.₃ and 4H-SiC(0001), with two interfaces", "formula": "Mg19Sc28C120H24O73Si120", "method": "Quenched from the melt with the learned potential PET-MAD, and partly relaxed in r²SCAN with the channel's inner planes held. The barriers use this stack's line-up, HSE06 edges for the channel, and dielectric-dependent PBE0 edges for the vibrating glass. The channel is two mirrored halves, whose backs are capped with hydrogen and face each other across a gap.", "check_against_measurements": {"summary": "Barriers for holes were compared with 18 photoemission values from three groups, mostly of simple oxides on GaN. A change of insulator within one group's values was 0.63 eV off, against 1.03 eV for predicting no change, but among the metal oxides alone it was hardly better than predicting no change. Barriers for electrons failed the same check (1.6 eV off, no better than no change), and oxynitrides, the interface's own dipole and the other properties are unchecked.", "properties": {"barrier for holes": {"bar": "missed, with an error in a change of 0.63 eV, where 0.5 was allowed and predicting no change gives 1.03", "least_change_taken_as_resolved": "0.65 eV"}}, "failed": {"barrier for electrons": "an error in a change of 1.63 eV, against a bar of 0.50 and 1.60 for predicting no change"}}, "known_limit": "Against 12 measured cases on GaN and SiC, ten of this method's conduction edges were within about 0.8 eV, as often high as low. MgO's was about 3 eV too low, and that of an oxide of Al and Ti 1.5 eV too high. So a change in the barrier for electrons between insulators was no better than predicting none.", "caveats": ["By our own rule, a cell is partly crystallised if its cations' strongest Bragg peak is over half a perfect crystal's. Glassy ones have 0.15 to 0.4 of it, and some lie between.", "The hybrid's gaps of these glasses can miss those of real films by about 2 eV either way. Silica's is 9.9 eV against a measured 8.9 (Afanas'ev and Stesmans, 2000), and MgO's barriers on GaN are 2.3 eV for holes and 0.1 for electrons, against a measured 1.2 and 2.8 (Supardan and colleagues, 2019)."], "quench_ps": 14.1, "partly_crystallised": true, "strongest_bragg_peak_of_the_cations": 0.502, "barriers_ev": {"electrons": 1.087, "holes": 1.829}, "r2scan_gap_at_one_k_point_ev": 2.804, "largest_force_left_ev_angstrom": 0.063, "structure_from_learned_potential": {"lattice_angstrom": [[9.228, 5.328, 0.0], [-9.228, 5.328, 0.0], [0.0, 0.0, 43.554]], "sites_fractional": [["Si", 0.0028, 0.5036, 0.6298], ["Si", 0.1677, 0.8351, 0.6287], ["Si", 0.0014, 0.0024, 0.6283], ["Si", 0.17, 0.3379, 0.6287], ["Si", 0.3351, 0.6689, 0.6303], ["Si", 0.3371, 0.1702, 0.6287], ["Si", 0.5026, 0.5042, 0.63], ["Si", 0.6678, 0.8363, 0.6294], ["Si", 0.5019, 0.004, 0.6295], ["Si", 0.6687, 0.3369, 0.6299], ["Si", 0.8353, 0.6701, 0.6296], ["Si", 0.8357, 0.1711, 0.6285], ["C", 0.1689, 0.6685, 0.6151], ["C", 0.3352, 0.0026, 0.6149], ["C", 0.169, 0.1693, 0.6149], ["C", 0.3367, 0.5034, 0.615], ["C", 0.5013, 0.8362, 0.6155], ["C", 0.503, 0.3375, 0.6153], ["C", 0.6685, 0.6696, 0.6154], ["C", 0.8343, 0.0028, 0.6149], ["C", 0.6685, 0.1704, 0.6149], ["C", 0.8351, 0.5029, 0.6155], ["C", 0.0005, 0.8353, 0.6145], ["C", 0.0024, 0.3368, 0.6148], ["Si", 0.167, 0.6667, 0.5716], ["Si", 0.3336, 0.0003, 0.5714], ["Si", 0.1671, 0.167, 0.5713], ["Si", 0.334, 0.5007, 0.5716], ["Si", 0.4999, 0.8336, 0.5717], ["Si", 0.5005, 0.3343, 0.5716], ["Si", 0.6667, 0.667, 0.5716], ["Si", 0.8332, 0.0002, 0.5713], ["Si", 0.6669, 0.1674, 0.5714], ["Si", 0.8335, 0.5005, 0.5717], ["Si", 0.9998, 0.8333, 0.5712], ["Si", 0.0003, 0.3341, 0.5714], ["C", 0.1667, 0.5, 0.5571], ["C", 0.3333, 0.8333, 0.5571], ["C", 0.1667, 1.0, 0.5571], ["C", 0.3333, 0.3333, 0.5571], ["C", 0.5, 0.6667, 0.5571], ["C", 0.5, 0.1667, 0.5571], ["C", 0.6667, 0.5, 0.5571], ["C", 0.8333, 0.8333, 0.5571], ["C", 0.6667, 1.0, 0.5571], ["C", 0.8333, 0.3333, 0.5571], ["C", 0.0, 0.6667, 0.5571], ["C", 0.0, 0.1667, 0.5571], ["Si", 0.1667, 0.5, 0.5136], ["Si", 0.3333, 0.8333, 0.5136], ["Si", 0.1667, 1.0, 0.5136], ["Si", 0.3333, 0.3333, 0.5136], ["Si", 0.5, 0.6667, 0.5136], ["Si", 0.5, 0.1667, 0.5136], ["Si", 0.6667, 0.5, 0.5136], ["Si", 0.8333, 0.8333, 0.5136], ["Si", 0.6667, 1.0, 0.5136], ["Si", 0.8333, 0.3333, 0.5136], ["Si", 0.0, 0.6667, 0.5136], ["Si", 0.0, 0.1667, 0.5136], ["C", 0.1667, 0.6667, 0.4991], ["C", 0.3333, 0.0, 0.4991], ["C", 0.1667, 0.1667, 0.4991], ["C", 0.3333, 0.5, 0.4991], ["C", 0.5, 0.8333, 0.4991], ["C", 0.5, 0.3333, 0.4991], ["C", 0.6667, 0.6667, 0.4991], ["C", 0.8333, 0.0, 0.4991], ["C", 0.6667, 0.1667, 0.4991], ["C", 0.8333, 0.5, 0.4991], ["C", 0.0, 0.8333, 0.4991], ["C", 0.0, 0.3333, 0.4991], ["Si", 0.1667, 0.6667, 0.4558], ["Si", 0.3333, 0.0, 0.4558], ["Si", 0.1667, 0.1667, 0.4558], ["Si", 0.3333, 0.5, 0.4558], ["Si", 0.5, 0.8333, 0.4558], ["Si", 0.5, 0.3333, 0.4558], ["Si", 0.6667, 0.6667, 0.4558], ["Si", 0.8333, 0.0, 0.4558], ["Si", 0.6667, 0.1667, 0.4558], ["Si", 0.8333, 0.5, 0.4558], ["Si", 0.0, 0.8333, 0.4558], ["Si", 0.0, 0.3333, 0.4558], ["C", 1.0, 0.5, 0.4414], ["C", 0.1667, 0.8333, 0.4414], ["C", 0.0, 0.0, 0.4414], ["C", 0.1667, 0.3333, 0.4414], ["C", 0.3333, 0.6667, 0.4414], ["C", 0.3333, 0.1667, 0.4414], ["C", 0.5, 0.5, 0.4414], ["C", 0.6667, 0.8333, 0.4414], ["C", 0.5, 1.0, 0.4414], ["C", 0.6667, 0.3333, 0.4414], ["C", 0.8333, 0.6667, 0.4414], ["C", 0.8333, 0.1667, 0.4414], ["Si", 1.0, 0.5, 0.398], ["Si", 0.1667, 0.8333, 0.398], ["Si", 0.0, 0.0, 0.398], ["Si", 0.1667, 0.3333, 0.398], ["Si", 0.3333, 0.6667, 0.398], ["Si", 0.3333, 0.1667, 0.398], ["Si", 0.5, 0.5, 0.398], ["Si", 0.6667, 0.8333, 0.398], ["Si", 0.5, 1.0, 0.398], ["Si", 0.6667, 0.3333, 0.398], ["Si", 0.8333, 0.6667, 0.398], ["Si", 0.8333, 0.1667, 0.398], ["C", 0.1667, 0.6667, 0.3835], ["C", 0.3333, 0.0, 0.3835], ["C", 0.1667, 0.1667, 0.3835], ["C", 0.3333, 0.5, 0.3835], ["C", 0.5, 0.8333, 0.3835], ["C", 0.5, 0.3333, 0.3835], ["C", 0.6667, 0.6667, 0.3835], ["C", 0.8333, 0.0, 0.3835], ["C", 0.6667, 0.1667, 0.3835], ["C", 0.8333, 0.5, 0.3835], ["C", 0.0, 0.8333, 0.3835], ["C", 0.0, 0.3333, 0.3835], ["H", 0.1667, 0.6667, 0.3589], ["H", 0.3333, 0.0, 0.3589], ["H", 0.1667, 0.1667, 0.3589], ["H", 0.3333, 0.5, 0.3589], ["H", 0.5, 0.8333, 0.3589], ["H", 0.5, 0.3333, 0.3589], ["H", 0.6667, 0.6667, 0.3589], ["H", 0.8333, 0.0, 0.3589], ["H", 0.6667, 0.1667, 0.3589], ["H", 0.8333, 0.5, 0.3589], ["H", 0.0, 0.8333, 0.3589], ["H", 0.0, 0.3333, 0.3589], ["Si", 0.9996, 0.4997, 0.9989], ["Si", 0.1679, 0.8325, 0.9997], ["Si", 0.9981, 0.999, 0.0004], ["Si", 0.1643, 0.3331, 0.9996], ["Si", 0.3341, 0.6671, 0.9999], ["Si", 0.3318, 0.1656, 0.0003], ["Si", 0.4993, 0.4985, 0.9994], ["Si", 0.6674, 0.8338, 0.0], ["Si", 0.5011, 0.0004, 0.9997], ["Si", 0.6659, 0.3336, 0.9993], ["Si", 0.8331, 0.6643, 0.9992], ["Si", 0.8331, 0.1682, 0.9985], ["C", 0.1663, 0.6654, 0.0139], ["C", 0.3336, 0.9997, 0.0141], ["C", 0.1656, 0.1669, 0.0141], ["C", 0.3325, 0.4995, 0.0138], ["C", 0.5001, 0.8334, 0.014], ["C", 0.4994, 0.3324, 0.0141], ["C", 0.6668, 0.6659, 0.0138], ["C", 0.8326, 0.0012, 0.0142], ["C", 0.6662, 0.1672, 0.0138], ["C", 0.8333, 0.499, 0.0137], ["C", 0.0001, 0.8321, 0.0138], ["C", 0.9994, 0.334, 0.0139], ["Si", 0.1664, 0.6662, 0.0576], ["Si", 0.3335, 1.0, 0.0577], ["Si", 0.1665, 0.1669, 0.0577], ["Si", 0.3332, 0.5, 0.0576], ["Si", 0.5, 0.8334, 0.0577], ["Si", 0.5001, 0.3332, 0.0577], ["Si", 0.6668, 0.6665, 0.0575], ["Si", 0.833, 0.0004, 0.0576], ["Si", 0.6666, 0.1668, 0.0575], ["Si", 0.8334, 0.4997, 0.0575], ["Si", 0.9998, 0.8329, 0.0576], ["Si", 0.9999, 0.3335, 0.0575], ["C", 0.1667, 0.5, 0.0721], ["C", 0.3333, 0.8333, 0.0721], ["C", 0.1667, 1.0, 0.0721], ["C", 0.3333, 0.3333, 0.0721], ["C", 0.5, 0.6667, 0.0721], ["C", 0.5, 0.1667, 0.0721], ["C", 0.6667, 0.5, 0.0721], ["C", 0.8333, 0.8333, 0.0721], ["C", 0.6667, 1.0, 0.0721], ["C", 0.8333, 0.3333, 0.0721], ["C", 0.0, 0.6667, 0.0721], ["C", 0.0, 0.1667, 0.0721], ["Si", 0.1667, 0.5, 0.1156], ["Si", 0.3333, 0.8333, 0.1156], ["Si", 0.1667, 1.0, 0.1156], ["Si", 0.3333, 0.3333, 0.1156], ["Si", 0.5, 0.6667, 0.1156], ["Si", 0.5, 0.1667, 0.1156], ["Si", 0.6667, 0.5, 0.1156], ["Si", 0.8333, 0.8333, 0.1156], ["Si", 0.6667, 1.0, 0.1156], ["Si", 0.8333, 0.3333, 0.1156], ["Si", 0.0, 0.6667, 0.1156], ["Si", 0.0, 0.1667, 0.1156], ["C", 0.1667, 0.6667, 0.1301], ["C", 0.3333, 0.0, 0.1301], ["C", 0.1667, 0.1667, 0.1301], ["C", 0.3333, 0.5, 0.1301], ["C", 0.5, 0.8333, 0.1301], ["C", 0.5, 0.3333, 0.1301], ["C", 0.6667, 0.6667, 0.1301], ["C", 0.8333, 0.0, 0.1301], ["C", 0.6667, 0.1667, 0.1301], ["C", 0.8333, 0.5, 0.1301], ["C", 0.0, 0.8333, 0.1301], ["C", 0.0, 0.3333, 0.1301], ["Si", 0.1667, 0.6667, 0.1734], ["Si", 0.3333, 0.0, 0.1734], ["Si", 0.1667, 0.1667, 0.1734], ["Si", 0.3333, 0.5, 0.1734], ["Si", 0.5, 0.8333, 0.1734], ["Si", 0.5, 0.3333, 0.1734], ["Si", 0.6667, 0.6667, 0.1734], ["Si", 0.8333, 0.0, 0.1734], ["Si", 0.6667, 0.1667, 0.1734], ["Si", 0.8333, 0.5, 0.1734], ["Si", 0.0, 0.8333, 0.1734], ["Si", 0.0, 0.3333, 0.1734], ["C", 1.0, 0.5, 0.1878], ["C", 0.1667, 0.8333, 0.1878], ["C", 0.0, 0.0, 0.1878], ["C", 0.1667, 0.3333, 0.1878], ["C", 0.3333, 0.6667, 0.1878], ["C", 0.3333, 0.1667, 0.1878], ["C", 0.5, 0.5, 0.1878], ["C", 0.6667, 0.8333, 0.1878], ["C", 0.5, 1.0, 0.1878], ["C", 0.6667, 0.3333, 0.1878], ["C", 0.8333, 0.6667, 0.1878], ["C", 0.8333, 0.1667, 0.1878], ["Si", 1.0, 0.5, 0.2312], ["Si", 0.1667, 0.8333, 0.2312], ["Si", 0.0, 0.0, 0.2312], ["Si", 0.1667, 0.3333, 0.2312], ["Si", 0.3333, 0.6667, 0.2312], ["Si", 0.3333, 0.1667, 0.2312], ["Si", 0.5, 0.5, 0.2312], ["Si", 0.6667, 0.8333, 0.2312], ["Si", 0.5, 1.0, 0.2312], ["Si", 0.6667, 0.3333, 0.2312], ["Si", 0.8333, 0.6667, 0.2312], ["Si", 0.8333, 0.1667, 0.2312], ["C", 0.1667, 0.6667, 0.2457], ["C", 0.3333, 0.0, 0.2457], ["C", 0.1667, 0.1667, 0.2457], ["C", 0.3333, 0.5, 0.2457], ["C", 0.5, 0.8333, 0.2457], ["C", 0.5, 0.3333, 0.2457], ["C", 0.6667, 0.6667, 0.2457], ["C", 0.8333, 0.0, 0.2457], ["C", 0.6667, 0.1667, 0.2457], ["C", 0.8333, 0.5, 0.2457], ["C", 0.0, 0.8333, 0.2457], ["C", 0.0, 0.3333, 0.2457], ["H", 0.1667, 0.6667, 0.2703], ["H", 0.3333, 0.0, 0.2703], ["H", 0.1667, 0.1667, 0.2703], ["H", 0.3333, 0.5, 0.2703], ["H", 0.5, 0.8333, 0.2703], ["H", 0.5, 0.3333, 0.2703], ["H", 0.6667, 0.6667, 0.2703], ["H", 0.8333, 0.0, 0.2703], ["H", 0.6667, 0.1667, 0.2703], ["H", 0.8333, 0.5, 0.2703], ["H", 0.0, 0.8333, 0.2703], ["H", 0.0, 0.3333, 0.2703], ["O", 0.839, 0.1753, 0.6667], ["Sc", 0.8335, 0.6737, 0.8081], ["O", 0.3197, 0.8529, 0.7835], ["Mg", 0.1701, 0.523, 0.6968], ["O", 0.8281, 0.3339, 0.9091], ["O", 0.3204, 0.3178, 0.913], ["Sc", 0.6781, 0.5169, 0.7006], ["Mg", 0.7981, 0.1974, 0.8753], ["O", 0.3286, 0.5014, 0.719], ["Sc", 0.9818, 0.5144, 0.7559], ["Sc", 0.0133, 0.1836, 0.6947], ["O", 0.8321, 0.6609, 0.9614], ["Mg", 0.8807, 0.0025, 0.8788], ["Mg", 0.343, 0.3481, 0.694], ["O", 0.1585, 0.3312, 0.9613], ["Sc", 0.6694, 0.0086, 0.6949], ["O", 0.004, 0.6488, 0.9045], ["Mg", 0.8333, 0.8275, 0.9421], ["Sc", 0.621, 0.6255, 0.8819], ["Sc", 0.7416, 0.1864, 0.8122], ["O", 0.3433, 0.1737, 0.6667], ["O", 0.1654, 0.9963, 0.7922], ["O", 0.6102, 0.1543, 0.8507], ["Mg", 0.6704, 0.1706, 0.9356], ["O", 0.1825, 0.5996, 0.8395], ["Mg", 0.4926, 0.3281, 0.9363], ["O", 0.3379, 0.6679, 0.9615], ["O", 0.6792, 0.6937, 0.7204], ["O", 0.6699, 0.8395, 0.6675], ["Sc", 0.3273, 0.0007, 0.9329], ["O", 0.5564, 0.1507, 0.7874], ["Sc", 0.0054, 0.0611, 0.8139], ["O", 0.3454, 0.8365, 0.9087], ["Mg", 0.8468, 0.8433, 0.6947], ["O", 0.8368, 0.5001, 0.7199], ["O", 0.001, 0.0045, 0.6664], ["O", 0.2977, 0.9402, 0.8459], ["O", 0.5114, 0.3415, 0.7204], ["O", 0.9923, 0.9947, 0.9629], ["O", 0.3371, 0.6625, 0.6677], ["O", 0.4903, 0.6698, 0.9081], ["O", 0.6587, 0.0101, 0.9021], ["O", 0.4896, 0.4865, 0.962], ["O", 0.6646, 0.3378, 0.9611], ["O", 0.6495, 0.4683, 0.9013], ["Sc", 0.3513, 0.6878, 0.8038], ["Sc", 0.0701, 0.4036, 0.8158], ["Mg", 0.2497, 0.434, 0.7601], ["O", 0.9974, 0.3393, 0.7193], ["Sc", 0.5219, 0.9711, 0.7626], ["O", 0.8912, 0.3351, 0.783], ["Sc", 0.2563, 0.2827, 0.8675], ["O", 0.003, 0.5051, 0.6676], ["Mg", 0.9985, 0.5398, 0.8658], ["O", 0.1365, 0.6622, 0.7243], ["O", 0.3758, 0.5181, 0.7953], ["O", 0.4178, 0.264, 0.8457], ["O", 0.1614, 0.9945, 0.9101], ["O", 0.4958, 0.1611, 0.9114], ["O", 0.5119, 0.0177, 0.6671], ["O", 0.4771, 0.7986, 0.8457], ["Mg", 0.1504, 0.7919, 0.8176], ["Sc", 0.5331, 0.85, 0.9317], ["O", 0.0056, 0.1752, 0.9037], ["O", 0.0311, 0.9896, 0.8532], ["Sc", 0.1721, 0.9986, 0.6933], ["O", 0.6624, 0.1641, 0.7198], ["O", 0.9718, 0.6936, 0.8435], ["O", 0.505, 0.0001, 0.9614], ["O", 0.738, 0.0506, 0.7751], ["Mg", 0.3325, 0.6252, 0.8725], ["O", 0.8988, 0.3518, 0.8438], ["Sc", 0.4912, 0.6759, 0.6997], ["O", 0.1808, 0.8304, 0.9621], ["Sc", 0.3775, 0.1044, 0.8148], ["O", 0.1726, 0.3405, 0.6664], ["O", 0.5469, 0.8027, 0.7837], ["O", 0.5067, 0.5082, 0.6683], ["Sc", 0.2224, 0.1444, 0.759], ["O", 0.3899, 0.2729, 0.7833], ["O", 0.0868, 0.2151, 0.7724], ["Mg", 0.5692, 0.2852, 0.8756], ["O", 0.8251, 0.8088, 0.8972], ["O", 0.1615, 0.5386, 0.7781], ["O", 0.3228, 0.0249, 0.7276], ["O", 0.1817, 0.5125, 0.908], ["O", 0.3266, 0.1608, 0.9623], ["Sc", 0.3375, 0.4968, 0.934], ["O", 0.6711, 0.8347, 0.9622], ["Mg", 0.6655, 0.846, 0.8231], ["Sc", 0.1363, 0.1465, 0.9328], ["Sc", 0.4696, 0.9565, 0.8693], ["O", 0.6691, 0.3389, 0.6681], ["O", 0.8367, 0.6737, 0.6678], ["Sc", 0.4911, 0.458, 0.8172], ["O", 0.8329, 0.1803, 0.9614], ["Sc", 0.1672, 0.6681, 0.9324], ["O", 0.4043, 0.491, 0.8603], ["O", 0.0002, 0.5032, 0.9604], ["O", 0.0058, 0.6887, 0.7803], ["O", 0.8081, 0.0488, 0.8393], ["O", 0.5396, 0.8563, 0.7245], ["Sc", 0.4984, 0.1662, 0.6986], ["O", 0.0193, 0.8472, 0.7188], ["O", 0.1798, 0.1774, 0.7143], ["O", 0.124, 0.2646, 0.8336], ["O", 0.159, 0.836, 0.6658], ["O", 0.6695, 0.6635, 0.8372], ["O", 0.6745, 0.4906, 0.7921], ["Mg", 0.5786, 0.328, 0.7641], ["Sc", 0.1644, 0.8281, 0.7508], ["Mg", 0.9055, 0.1975, 0.7539], ["O", 0.8465, 0.0144, 0.7193], ["Mg", 0.9903, 0.3237, 0.9322], ["O", 0.8376, 0.8603, 0.7926], ["Sc", 0.824, 0.5034, 0.9296], ["Mg", 0.0051, 0.6727, 0.6931], ["Sc", 0.0275, 0.8376, 0.8799], ["Sc", 0.7187, 0.8561, 0.7561], ["Mg", 0.8359, 0.3423, 0.6944]]}, "structure_after_r2scan": {"lattice_angstrom": [[9.228, 5.328, 0.0], [-9.228, 5.328, 0.0], [0.0, 0.0, 43.554]], "sites_fractional": [["Si", 0.0017, 0.503, 0.6298], ["Si", 0.1665, 0.8344, 0.629], ["Si", 0.0004, 0.0019, 0.6286], ["Si", 0.1688, 0.3372, 0.6289], ["Si", 0.3339, 0.6684, 0.6304], ["Si", 0.3357, 0.1692, 0.6289], ["Si", 0.5013, 0.5034, 0.6301], ["Si", 0.6667, 0.8355, 0.6295], ["Si", 0.5008, 0.0032, 0.6296], ["Si", 0.6673, 0.3361, 0.63], ["Si", 0.8341, 0.6695, 0.6298], ["Si", 0.8347, 0.1704, 0.6286], ["C", 0.1679, 0.6683, 0.6152], ["C", 0.3341, 0.0018, 0.615], ["C", 0.1681, 0.1689, 0.6151], ["C", 0.3354, 0.5027, 0.6151], ["C", 0.5003, 0.8356, 0.6156], ["C", 0.5015, 0.3367, 0.6154], ["C", 0.6675, 0.669, 0.6155], ["C", 0.8336, 0.0022, 0.615], ["C", 0.6677, 0.1699, 0.615], ["C", 0.8341, 0.5024, 0.6156], ["C", 0.9997, 0.835, 0.6147], ["C", 0.0015, 0.3362, 0.6149], ["Si", 0.1669, 0.6667, 0.5717], ["Si", 0.3335, 0.0001, 0.5716], ["Si", 0.167, 0.1669, 0.5715], ["Si", 0.3338, 0.5005, 0.5717], ["Si", 0.4998, 0.8335, 0.5718], ["Si", 0.5003, 0.334, 0.5717], ["Si", 0.6666, 0.6669, 0.5717], ["Si", 0.8331, 0.0001, 0.5715], ["Si", 0.6668, 0.1673, 0.5716], ["Si", 0.8334, 0.5003, 0.5718], ["Si", 0.9996, 0.8333, 0.5714], ["Si", 0.0002, 0.334, 0.5715], ["C", 0.1667, 0.5, 0.5571], ["C", 0.3333, 0.8333, 0.5571], ["C", 0.1667, 1.0, 0.5571], ["C", 0.3333, 0.3333, 0.5571], ["C", 0.5, 0.6667, 0.5571], ["C", 0.5, 0.1667, 0.5571], ["C", 0.6667, 0.5, 0.5571], ["C", 0.8333, 0.8333, 0.5571], ["C", 0.6667, 1.0, 0.5571], ["C", 0.8333, 0.3333, 0.5571], ["C", 0.0, 0.6667, 0.5571], ["C", 0.0, 0.1667, 0.5571], ["Si", 0.1667, 0.5, 0.5136], ["Si", 0.3333, 0.8333, 0.5136], ["Si", 0.1667, 1.0, 0.5136], ["Si", 0.3333, 0.3333, 0.5136], ["Si", 0.5, 0.6667, 0.5136], ["Si", 0.5, 0.1667, 0.5136], ["Si", 0.6667, 0.5, 0.5136], ["Si", 0.8333, 0.8333, 0.5136], ["Si", 0.6667, 1.0, 0.5136], ["Si", 0.8333, 0.3333, 0.5136], ["Si", 0.0, 0.6667, 0.5136], ["Si", 0.0, 0.1667, 0.5136], ["C", 0.1667, 0.6667, 0.4991], ["C", 0.3333, 0.0, 0.4991], ["C", 0.1667, 0.1667, 0.4991], ["C", 0.3333, 0.5, 0.4991], ["C", 0.5, 0.8333, 0.4991], ["C", 0.5, 0.3333, 0.4991], ["C", 0.6667, 0.6667, 0.4991], ["C", 0.8333, 0.0, 0.4991], ["C", 0.6667, 0.1667, 0.4991], ["C", 0.8333, 0.5, 0.4991], ["C", 0.0, 0.8333, 0.4991], ["C", 0.0, 0.3333, 0.4991], ["Si", 0.1667, 0.6667, 0.4558], ["Si", 0.3333, 0.0, 0.4558], ["Si", 0.1667, 0.1667, 0.4558], ["Si", 0.3333, 0.5, 0.4558], ["Si", 0.5, 0.8333, 0.4558], ["Si", 0.5, 0.3333, 0.4558], ["Si", 0.6667, 0.6667, 0.4558], ["Si", 0.8333, 0.0, 0.4558], ["Si", 0.6667, 0.1667, 0.4558], ["Si", 0.8333, 0.5, 0.4558], ["Si", 0.0, 0.8333, 0.4558], ["Si", 0.0, 0.3333, 0.4558], ["C", 1.0, 0.5, 0.4414], ["C", 0.1667, 0.8333, 0.4414], ["C", 0.0, 0.0, 0.4414], ["C", 0.1667, 0.3333, 0.4414], ["C", 0.3333, 0.6667, 0.4414], ["C", 0.3333, 0.1667, 0.4414], ["C", 0.5, 0.5, 0.4414], ["C", 0.6667, 0.8333, 0.4414], ["C", 0.5, 1.0, 0.4414], ["C", 0.6667, 0.3333, 0.4414], ["C", 0.8333, 0.6667, 0.4414], ["C", 0.8333, 0.1667, 0.4414], ["Si", 1.0, 0.5, 0.398], ["Si", 0.1667, 0.8333, 0.398], ["Si", 0.0, 0.0, 0.398], ["Si", 0.1667, 0.3333, 0.398], ["Si", 0.3333, 0.6667, 0.398], ["Si", 0.3333, 0.1667, 0.398], ["Si", 0.5, 0.5, 0.398], ["Si", 0.6667, 0.8333, 0.398], ["Si", 0.5, 1.0, 0.398], ["Si", 0.6667, 0.3333, 0.398], ["Si", 0.8333, 0.6667, 0.398], ["Si", 0.8333, 0.1667, 0.398], ["C", 0.1667, 0.6667, 0.3835], ["C", 0.3333, 0.0, 0.3835], ["C", 0.1667, 0.1667, 0.3835], ["C", 0.3333, 0.5, 0.3835], ["C", 0.5, 0.8333, 0.3835], ["C", 0.5, 0.3333, 0.3835], ["C", 0.6667, 0.6667, 0.3835], ["C", 0.8333, 0.0, 0.3835], ["C", 0.6667, 0.1667, 0.3835], ["C", 0.8333, 0.5, 0.3835], ["C", 0.0, 0.8333, 0.3835], ["C", 0.0, 0.3333, 0.3835], ["H", 0.1667, 0.6667, 0.3589], ["H", 0.3333, 0.0, 0.3589], ["H", 0.1667, 0.1667, 0.3589], ["H", 0.3333, 0.5, 0.3589], ["H", 0.5, 0.8333, 0.3589], ["H", 0.5, 0.3333, 0.3589], ["H", 0.6667, 0.6667, 0.3589], ["H", 0.8333, 0.0, 0.3589], ["H", 0.6667, 0.1667, 0.3589], ["H", 0.8333, 0.5, 0.3589], ["H", 0.0, 0.8333, 0.3589], ["H", 0.0, 0.3333, 0.3589], ["Si", 0.998, 0.497, 0.9991], ["Si", 0.1665, 0.8296, 0.9999], ["Si", 0.9964, 0.9959, 0.0006], ["Si", 0.1629, 0.3301, 0.9998], ["Si", 0.3326, 0.6642, 0.9999], ["Si", 0.3304, 0.1626, 0.0005], ["Si", 0.498, 0.4958, 0.9996], ["Si", 0.6661, 0.8312, 0.0001], ["Si", 0.5001, 0.9977, 0.9998], ["Si", 0.6648, 0.3309, 0.9994], ["Si", 0.8316, 0.6615, 0.9994], ["Si", 0.8322, 0.1658, 0.9986], ["C", 0.1652, 0.6629, 0.014], ["C", 0.3328, 0.9972, 0.0142], ["C", 0.1644, 0.1642, 0.0142], ["C", 0.3315, 0.4971, 0.0139], ["C", 0.499, 0.8309, 0.014], ["C", 0.4984, 0.33, 0.0142], ["C", 0.6655, 0.6636, 0.0138], ["C", 0.8314, 0.9988, 0.0143], ["C", 0.6654, 0.1649, 0.0138], ["C", 0.832, 0.4965, 0.0138], ["C", 0.9989, 0.8295, 0.0139], ["C", 0.9984, 0.3317, 0.0139], ["Si", 0.1662, 0.6656, 0.0575], ["Si", 0.3334, 0.9995, 0.0577], ["Si", 0.1661, 0.1663, 0.0577], ["Si", 0.3328, 0.4995, 0.0575], ["Si", 0.4998, 0.8329, 0.0576], ["Si", 0.4999, 0.3327, 0.0576], ["Si", 0.6665, 0.666, 0.0574], ["Si", 0.8328, 0.0, 0.0576], ["Si", 0.6664, 0.1664, 0.0574], ["Si", 0.8331, 0.4993, 0.0575], ["Si", 0.9996, 0.8324, 0.0575], ["Si", 0.9996, 0.3331, 0.0574], ["C", 0.1667, 0.5, 0.0721], ["C", 0.3333, 0.8333, 0.0721], ["C", 0.1667, 1.0, 0.0721], ["C", 0.3333, 0.3333, 0.0721], ["C", 0.5, 0.6667, 0.0721], ["C", 0.5, 0.1667, 0.0721], ["C", 0.6667, 0.5, 0.0721], ["C", 0.8333, 0.8333, 0.0721], ["C", 0.6667, 1.0, 0.0721], ["C", 0.8333, 0.3333, 0.0721], ["C", 0.0, 0.6667, 0.0721], ["C", 0.0, 0.1667, 0.0721], ["Si", 0.1667, 0.5, 0.1156], ["Si", 0.3333, 0.8333, 0.1156], ["Si", 0.1667, 1.0, 0.1156], ["Si", 0.3333, 0.3333, 0.1156], ["Si", 0.5, 0.6667, 0.1156], ["Si", 0.5, 0.1667, 0.1156], ["Si", 0.6667, 0.5, 0.1156], ["Si", 0.8333, 0.8333, 0.1156], ["Si", 0.6667, 1.0, 0.1156], ["Si", 0.8333, 0.3333, 0.1156], ["Si", 0.0, 0.6667, 0.1156], ["Si", 0.0, 0.1667, 0.1156], ["C", 0.1667, 0.6667, 0.1301], ["C", 0.3333, 0.0, 0.1301], ["C", 0.1667, 0.1667, 0.1301], ["C", 0.3333, 0.5, 0.1301], ["C", 0.5, 0.8333, 0.1301], ["C", 0.5, 0.3333, 0.1301], ["C", 0.6667, 0.6667, 0.1301], ["C", 0.8333, 0.0, 0.1301], ["C", 0.6667, 0.1667, 0.1301], ["C", 0.8333, 0.5, 0.1301], ["C", 0.0, 0.8333, 0.1301], ["C", 0.0, 0.3333, 0.1301], ["Si", 0.1667, 0.6667, 0.1734], ["Si", 0.3333, 0.0, 0.1734], ["Si", 0.1667, 0.1667, 0.1734], ["Si", 0.3333, 0.5, 0.1734], ["Si", 0.5, 0.8333, 0.1734], ["Si", 0.5, 0.3333, 0.1734], ["Si", 0.6667, 0.6667, 0.1734], ["Si", 0.8333, 0.0, 0.1734], ["Si", 0.6667, 0.1667, 0.1734], ["Si", 0.8333, 0.5, 0.1734], ["Si", 0.0, 0.8333, 0.1734], ["Si", 0.0, 0.3333, 0.1734], ["C", 1.0, 0.5, 0.1878], ["C", 0.1667, 0.8333, 0.1878], ["C", 0.0, 0.0, 0.1878], ["C", 0.1667, 0.3333, 0.1878], ["C", 0.3333, 0.6667, 0.1878], ["C", 0.3333, 0.1667, 0.1878], ["C", 0.5, 0.5, 0.1878], ["C", 0.6667, 0.8333, 0.1878], ["C", 0.5, 1.0, 0.1878], ["C", 0.6667, 0.3333, 0.1878], ["C", 0.8333, 0.6667, 0.1878], ["C", 0.8333, 0.1667, 0.1878], ["Si", 1.0, 0.5, 0.2312], ["Si", 0.1667, 0.8333, 0.2312], ["Si", 0.0, 0.0, 0.2312], ["Si", 0.1667, 0.3333, 0.2312], ["Si", 0.3333, 0.6667, 0.2312], ["Si", 0.3333, 0.1667, 0.2312], ["Si", 0.5, 0.5, 0.2312], ["Si", 0.6667, 0.8333, 0.2312], ["Si", 0.5, 1.0, 0.2312], ["Si", 0.6667, 0.3333, 0.2312], ["Si", 0.8333, 0.6667, 0.2312], ["Si", 0.8333, 0.1667, 0.2312], ["C", 0.1667, 0.6667, 0.2457], ["C", 0.3333, 0.0, 0.2457], ["C", 0.1667, 0.1667, 0.2457], ["C", 0.3333, 0.5, 0.2457], ["C", 0.5, 0.8333, 0.2457], ["C", 0.5, 0.3333, 0.2457], ["C", 0.6667, 0.6667, 0.2457], ["C", 0.8333, 0.0, 0.2457], ["C", 0.6667, 0.1667, 0.2457], ["C", 0.8333, 0.5, 0.2457], ["C", 0.0, 0.8333, 0.2457], ["C", 0.0, 0.3333, 0.2457], ["H", 0.1667, 0.6667, 0.2703], ["H", 0.3333, 0.0, 0.2703], ["H", 0.1667, 0.1667, 0.2703], ["H", 0.3333, 0.5, 0.2703], ["H", 0.5, 0.8333, 0.2703], ["H", 0.5, 0.3333, 0.2703], ["H", 0.6667, 0.6667, 0.2703], ["H", 0.8333, 0.0, 0.2703], ["H", 0.6667, 0.1667, 0.2703], ["H", 0.8333, 0.5, 0.2703], ["H", 0.0, 0.8333, 0.2703], ["H", 0.0, 0.3333, 0.2703], ["O", 0.8375, 0.1738, 0.6668], ["Sc", 0.8217, 0.6636, 0.8081], ["O", 0.3101, 0.8459, 0.7845], ["Mg", 0.168, 0.5228, 0.6966], ["O", 0.8269, 0.3295, 0.9089], ["O", 0.3177, 0.3117, 0.9133], ["Sc", 0.6756, 0.515, 0.7004], ["Mg", 0.7845, 0.1917, 0.8744], ["O", 0.3258, 0.4998, 0.7192], ["Sc", 0.9759, 0.5075, 0.755], ["Sc", 0.0113, 0.1832, 0.6949], ["O", 0.8295, 0.6561, 0.9615], ["Mg", 0.8691, 0.9971, 0.88], ["Mg", 0.3404, 0.346, 0.6942], ["O", 0.1569, 0.3267, 0.9616], ["Sc", 0.6669, 0.0069, 0.6947], ["O", 0.999, 0.6444, 0.9046], ["Mg", 0.8309, 0.8222, 0.9423], ["Sc", 0.6148, 0.618, 0.8822], ["Sc", 0.7288, 0.181, 0.8115], ["O", 0.3402, 0.1713, 0.6671], ["O", 0.1526, 0.9851, 0.792], ["O", 0.5974, 0.1449, 0.8508], ["Mg", 0.6694, 0.1656, 0.9356], ["O", 0.1704, 0.5938, 0.8395], ["Mg", 0.4898, 0.3226, 0.9366], ["O", 0.3353, 0.6633, 0.9615], ["O", 0.6758, 0.6913, 0.7206], ["O", 0.6682, 0.8384, 0.6677], ["Sc", 0.3244, 0.9951, 0.9334], ["O", 0.5423, 0.1409, 0.7875], ["Sc", 0.9901, 0.0547, 0.8148], ["O", 0.3421, 0.8315, 0.9092], ["Mg", 0.8442, 0.8423, 0.6949], ["O", 0.8346, 0.499, 0.7194], ["O", 0.9999, 0.0044, 0.6669], ["O", 0.2817, 0.9274, 0.8468], ["O", 0.5088, 0.3393, 0.7205], ["O", 0.9895, 0.9898, 0.9631], ["O", 0.3351, 0.6619, 0.6678], ["O", 0.4858, 0.6638, 0.9083], ["O", 0.6581, 0.0047, 0.9021], ["O", 0.4875, 0.482, 0.9622], ["O", 0.6626, 0.3332, 0.9612], ["O", 0.6431, 0.46, 0.9011], ["Sc", 0.343, 0.6805, 0.8039], ["Sc", 0.058, 0.3974, 0.8153], ["Mg", 0.2448, 0.4284, 0.7603], ["O", 0.9939, 0.3382, 0.7197], ["Sc", 0.5104, 0.9622, 0.7626], ["O", 0.8806, 0.3294, 0.7826], ["Sc", 0.2371, 0.2704, 0.8684], ["O", 0.0013, 0.5039, 0.6676], ["Mg", 0.9837, 0.5314, 0.8657], ["O", 0.1322, 0.6602, 0.7246], ["O", 0.3674, 0.511, 0.7961], ["O", 0.3973, 0.2477, 0.846], ["O", 0.1577, 0.9881, 0.9107], ["O", 0.4932, 0.1544, 0.9117], ["O", 0.5104, 0.016, 0.6672], ["O", 0.4667, 0.7891, 0.846], ["Mg", 0.1382, 0.7734, 0.8184], ["Sc", 0.5301, 0.8444, 0.9318], ["O", 0.01, 0.1717, 0.9036], ["O", 0.0242, 0.9893, 0.8541], ["Sc", 0.1701, 0.9961, 0.6936], ["O", 0.6605, 0.1629, 0.7196], ["O", 0.9588, 0.6865, 0.8439], ["O", 0.5035, 0.9961, 0.9616], ["O", 0.7268, 0.0443, 0.7752], ["Mg", 0.3223, 0.6146, 0.8724], ["O", 0.8846, 0.3457, 0.8431], ["Sc", 0.4881, 0.673, 0.6993], ["O", 0.1792, 0.8258, 0.9624], ["Sc", 0.359, 0.0896, 0.8146], ["O", 0.1702, 0.3392, 0.6667], ["O", 0.5372, 0.7959, 0.7837], ["O", 0.5046, 0.5068, 0.6685], ["Sc", 0.2062, 0.1351, 0.7596], ["O", 0.3746, 0.263, 0.7835], ["O", 0.0737, 0.2075, 0.7733], ["Mg", 0.5507, 0.2738, 0.8754], ["O", 0.8193, 0.8024, 0.8975], ["O", 0.1545, 0.532, 0.778], ["O", 0.3188, 0.0202, 0.728], ["O", 0.1769, 0.5053, 0.9087], ["O", 0.3248, 0.1563, 0.9625], ["Sc", 0.3347, 0.4909, 0.9343], ["O", 0.6687, 0.8307, 0.9623], ["Mg", 0.6551, 0.8364, 0.8232], ["Sc", 0.1354, 0.1415, 0.9336], ["Sc", 0.4578, 0.9466, 0.8692], ["O", 0.6663, 0.3375, 0.6682], ["O", 0.8345, 0.6727, 0.668], ["Sc", 0.4769, 0.4454, 0.8184], ["O", 0.8321, 0.1769, 0.9615], ["Sc", 0.1623, 0.6624, 0.9325], ["O", 0.3924, 0.4794, 0.861], ["O", 0.9973, 0.4995, 0.9606], ["O", 0.9951, 0.678, 0.7806], ["O", 0.7978, 0.0416, 0.8393], ["O", 0.5377, 0.854, 0.7246], ["Sc", 0.496, 0.1642, 0.6986], ["O", 0.0155, 0.8468, 0.7193], ["O", 0.1765, 0.176, 0.7148], ["O", 0.1091, 0.2598, 0.8343], ["O", 0.1568, 0.8344, 0.6662], ["O", 0.6582, 0.6536, 0.8376], ["O", 0.6616, 0.4762, 0.7939], ["Mg", 0.5635, 0.3189, 0.7647], ["Sc", 0.1543, 0.8229, 0.7516], ["Mg", 0.8938, 0.1906, 0.7534], ["O", 0.843, 0.014, 0.7197], ["Mg", 0.9891, 0.3193, 0.9319], ["O", 0.8254, 0.8518, 0.7932], ["Sc", 0.8194, 0.4978, 0.9298], ["Mg", 0.0022, 0.6711, 0.6931], ["Sc", 0.0239, 0.8354, 0.8797], ["Sc", 0.7104, 0.8513, 0.7561], ["Mg", 0.8334, 0.3409, 0.6938]]}, "definitions": "The barrier for holes is the channel's valence edge less the insulator's, and that for electrons is the insulator's conduction edge less the channel's. By our own rule, the glass's valence edge passes over one filled level for every 20 anions, which in oxides usually puts it 0.2 to 0.7 eV under the highest, and with nitrogen can put it further. Its conduction edge passes over up to as many empty levels that are spread over fewer than ten atoms.", "run_times": ["r²SCAN and HSE06 on the channel's crystal (8 atoms): 8 s on 16 vCPUs (Intel Xeon).", "melt, quench and vibrations of the glass with PET-MAD, 6 runs (115 atoms): 2,374 to 2,617 s each on 4 vCPUs (AMD EPYC).", "r²SCAN relaxation of the glass in the DFT code, 6 runs (115 atoms): 91 to 563 s each on 16 vCPUs (AMD EPYC, Intel Xeon).", "levels of the glass in the DFT code, once with HSE06 and twice with dielectric-dependent PBE0, 6 runs (115 atoms): 310 to 725 s each on 16 vCPUs (AMD EPYC, Intel Xeon).", "melt and quench of the insulator on the channel with PET-MAD, 10 runs (288 atoms): 724 to 2,003 s each on 16 vCPUs (AMD EPYC, Intel Xeon).", "r²SCAN relaxation of the stack in the DFT code, 10 runs (384 atoms): 183 to 628 s each on 16 vCPUs (AMD EPYC, Intel Xeon)."]}